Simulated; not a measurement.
{"formula": "Mg2Zr2Ir3", "space_group": "R-3m", "property": "orbital make-up of the electronic states", "method": {"name": "r²SCAN, with Löwdin's projections of the states", "program": "our DFT code", "known_error": "In our tests on 61 crystals, our DFT code and VASP agreed within 0.05 eV on a centre and 1 point on a share nine times in ten, but another choice of orbitals often changes a share by 10 to 60% of itself, and typically moves a centre by 0.1 eV, or by 0.3 for an early metal's d and 0.7 for a metal's p."}, "notes": ["Our DFT code projects the states on free atoms' orbitals, made orthogonal by Löwdin's method, and our own script averages over energy, so counts and shares are approximate.", "A shell's centre is the mean energy of the middle 80% of its filled states, over all its element's atoms, and its marks are the means around their 10% and 90% points. Its count includes its share of the bonds, so a formally empty shell has one too.", "Energies are from the Fermi level, and states are counted down to −12 eV, or −17 for Zr 4d. A shell may have gaps between its marks, so its centre is a mean and needn't be a level. Weight in a distant band can pull a mark far out, and the centre too.", "Densities of states are of both spins, and are converged to about 5%, except beside narrow peaks and in dips. Those at the Fermi level are averaged over about 0.1 eV, so beside a steep edge they take in its tail.", "The rest of the states lies in shells that aren't named, such as most elements' outer s, or in no orbital, as between the atoms. Most metals' empty p shells aren't projected on, so their neighbours' counts and shares take in part of that weight.", "These states are calculated without spin–orbit coupling, which would split Ir 5d."], "structure": {"cell": {"a": 4.581, "c": 21.319}, "sites": [["Mg", "6c", 0, 0, 0.1316], ["Zr", "6c", 0, 0, 0.3839], ["Ir", "3a", 0, 0, 0], ["Ir", "6c", 0, 0, 0.2576]], "relaxed_in": "r²SCAN", "starting_structure": "a calculated one from the Alexandria database"}, "values": {"filled_shells": {"Zr 4d": {"electrons_per_atom": 3.1, "centre_eV": -2.91, "lower_mark_eV": -4.9, "upper_mark_eV": -0.6}, "Ir 5d": {"electrons_per_atom": 8.2, "centre_eV": -2.75, "lower_mark_eV": -4.4, "upper_mark_eV": -1.2}}, "states_at_the_fermi_level_per_eV_per_atom": 0.49, "mean_states_per_eV_per_atom_in_ranges_from_the_fermi_level": {"−1.5 to 0 eV": 0.68, "−0.3 to 0 eV": 0.44, "0 to 0.3 eV": 0.44, "0 to 1.5 eV": 0.41}, "shares_at_the_fermi_level_percent": {"Zr 4d": 37, "Ir 5d": 25, "the rest": 38}, "states_at_the_fermi_level_per_eV_per_atom_of_its_element": {"Zr 4d": 0.63, "Ir 5d": 0.28}}, "ground_state": {"method": "r²SCAN", "program": "our DFT code", "energy_above_hull_meV_per_atom": 51, "magnetic_order": "none"}, "notes_on_the_results": {"notes": ["Within 1.5 eV of the Fermi level the density of states, per eV and atom and averaged over about 0.1 eV, is highest (1.26) at −1.35 eV. Within 1.5 eV of the Fermi level it is lowest (0.29) at +1.10 eV."]}, "run_times": {"this_property": ["Our DFT code, r²SCAN single point with density of states (7 atoms, 9×9×9 k-mesh, 17×17×17 k-mesh for the density of states): 24 s on 16 vCPUs (AMD EPYC)."]}}